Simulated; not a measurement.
{"formula": "AgV3O8", "space_group": "P2_1/m", "property": "band gap under pressure", "method": {"name": "r²SCAN, from cells of slightly less and more volume with the shape and atoms relaxed, at 0 K", "program": "dft", "known_error": "In our tests of r²SCAN on nine mostly stiff crystals without moments, the gap's dE/d ln V was on average 1.0 eV from the measured one and its dE/dP 7 meV per GPa, though a soft crystal's error per GPa can be many times that."}, "notes": ["The remaining notes are on the crystal's structure and ground state.", "r²SCAN puts Cu's and Ag's filled d levels too high, so such a compound's gap is typically 0.8 to 1.5 eV too narrow, and can close."], "values": {"gap_slope_with_pressure_meV_per_GPa": -162, "gap_slope_with_log_volume_eV": 7.35, "least_direct_gap_slope_with_log_volume_eV": 7.73, "hydrostatic_bulk_modulus_GPa": 45.5}, "structure": {"cell": {"a": 7.245, "b": 3.559, "c": 12.131, "beta": 107.24}, "sites": [["Ag", "2e", 0.1879, 0.25, 0.184], ["V", "2e", 0.6839, 0.25, 0.042], ["V", "2e", 0.7395, 0.25, 0.3078], ["V", "2e", 0.8819, 0.25, 0.5766], ["O", "2e", 0.0456, 0.25, 0.4293], ["O", "2e", 0.1772, 0.25, 0.6742], ["O", "2e", 0.3983, 0.25, 0.9592], ["O", "2e", 0.524, 0.25, 0.2218], ["O", "2e", 0.6914, 0.25, 0.4484], ["O", "2e", 0.7823, 0.25, 0.6794], ["O", "2e", 0.8024, 0.25, 0.9473], ["O", "2e", 0.855, 0.25, 0.1752]], "relaxed_in": "r²SCAN", "starting_structure": "a calculated one from the Materials Project"}, "ground_state": {"method": "r²SCAN", "program": "dft", "energy_above_hull_meV_per_atom": 0, "band_gap_eV": 0.94, "magnetic_order": "none"}, "notes_on_the_results": {"notes": ["With 2% less and more volume (steps of 0.02 in ln V), and the shape and atoms relaxed, the pressure changes by +1.01 and −0.81 GPa, which is a bulk modulus of 45.5 GPa. Each 1% of volume changes a by 0.89%, b by 0.10% and c by 0.04%, and the angles too.", "The r²SCAN gap changes by −152 meV when squeezed and by +143 meV when stretched, so dE/d ln V is 7.35 eV and dE/dP is −161.6 meV per GPa.", "The least direct gap changes by −152 meV when squeezed and by +157 meV when stretched, so its dE/d ln V is 7.73 eV and its dE/dP is −169.8 meV per GPa."]}, "run_times": {"this_property": ["r²SCAN relaxation in a fixed cell, 9 runs (24 atoms, 140 k-points): from 29 s (4 steps) to 47 s (8 steps) on 16 vCPUs (AMD EPYC), summing to 5.8 min.", "r²SCAN single point with band energies, 3 runs (24 atoms): from 11 s (72 k-points, bands at 28 k-points) to 12 s (30 k-points, bands at 44 k-points) on 16 vCPUs (AMD EPYC), summing to 35 s.", "Together these used 1.7 vCPU-hours."]}}